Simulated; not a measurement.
{"formula": "SrIn2P2", "space_group": "P2_1/m", "property": "electric field gradients and quadrupole couplings", "method": {"name": "r²SCAN+rVV10", "program": "dft", "known_error": "In our tests on 74 crystals, 83 quadrupole couplings of various elements lay typically 10% from the measured ones, and within 25% four times in five, though small ones can be far off."}, "notes": ["The gradients are for atoms at rest. Vzz is the tensor's principal value of largest size. A coupling is the size of eQVzz/h, for the isotope's tabulated quadrupole moment Q (Stone, IAEA, INDC(NDS)-0833, 2021). A site's number counts its element's sites in the structure's order.", "Spin–orbit coupling is left out, which can move the gradients at and beside In. In our tests it moved some heavy elements' by next to nothing, and Bi's in Bi₂Se₃ by over half."], "caution": "Some of these results are doubtful; see the notes after them.", "structure": {"cell": {"a": 9.78, "b": 4.121, "c": 12.813, "beta": 94.15}, "sites": [["Sr", "2e", 0.0588, 0.25, 0.344], ["Sr", "2e", 0.6481, 0.25, 0.9055], ["In", "2e", 0.0388, 0.25, 0.9034], ["In", "2e", 0.2645, 0.25, 0.7847], ["In", "2e", 0.4561, 0.25, 0.3349], ["In", "2e", 0.6928, 0.25, 0.4662], ["P", "2e", 0.1268, 0.25, 0.1038], ["P", "2e", 0.1622, 0.25, 0.5896], ["P", "2e", 0.5816, 0.25, 0.1557], ["P", "2e", 0.708, 0.25, 0.6687]], "relaxed_in": "r²SCAN+rVV10", "starting_structure": "a guess, made by putting other elements into another crystal's structure, and relaxing or resizing it with learned potentials"}, "values": {"sites": {"Sr1": {"Vzz_1e21_V_per_m2": 4.04, "asymmetry": 0.57, "isotope": "87Sr", "quadrupole_coupling_size_MHz": 29.8, "highest_NQR_line_MHz": 4.83}, "Sr2": {"Vzz_1e21_V_per_m2": 3.07, "asymmetry": 0.02, "isotope": "87Sr", "quadrupole_coupling_size_MHz": 22.6, "highest_NQR_line_MHz": 3.77}, "In1": {"Vzz_1e21_V_per_m2": -11.0, "asymmetry": 0.02, "Vzz_axis": "towards a neighbouring In", "isotope": "115In", "quadrupole_coupling_size_MHz": 206, "highest_NQR_line_MHz": 34.3}, "In2": {"Vzz_1e21_V_per_m2": -5.76, "asymmetry": 0.88, "Vzz_axis": "towards a neighbouring In", "isotope": "115In", "quadrupole_coupling_size_MHz": 107, "highest_NQR_line_MHz": 16.8}, "In3": {"Vzz_1e21_V_per_m2": -11.3, "asymmetry": 0.39, "Vzz_axis": "towards a neighbouring In", "isotope": "115In", "quadrupole_coupling_size_MHz": 211, "highest_NQR_line_MHz": 34.7}, "In4": {"Vzz_1e21_V_per_m2": -10.1, "asymmetry": 0.14, "Vzz_axis": "towards a neighbouring In", "isotope": "115In", "quadrupole_coupling_size_MHz": 188, "highest_NQR_line_MHz": 31.3}, "P1": {"Vzz_1e21_V_per_m2": 1.94, "asymmetry": 0.99}, "P2": {"Vzz_1e21_V_per_m2": -2.42, "asymmetry": 0.33}, "P3": {"Vzz_1e21_V_per_m2": 1.48, "asymmetry": 0.88}, "P4": {"Vzz_1e21_V_per_m2": -2.11, "asymmetry": 0.64}}}, "ground_state": {"method": "r²SCAN+rVV10", "program": "dft", "energy_above_hull_meV_per_atom": 52, "magnetic_order": "none"}, "notes_on_the_results": {"notes": ["By Löwdin's projections, In1's p orbital along the axis of Vzz holds 0.72 electrons, and the two across it 0.53 each on average; In3's p orbital along the axis of Vzz holds 0.72 electrons, and the two across it 0.52 each on average; In4's p orbital along the axis of Vzz holds 0.72 electrons, and the two across it 0.53 each on average. These counts move charge from anions to cations, so they compare only between sites with like neighbours, and to about 0.03 electron. In our tests such counts followed large changes of a gradient, but not always those of about 10%.", "Where the asymmetry is near 1, Vzz's sign and axis say little.", "The remaining notes are on the crystal's structure and ground state.", "The crystal lies 52 meV per atom above another structure of this formula, a measured one (COD 2017324) in space group P6_3/mmc.", "At its size, the gap in r²SCAN+rVV10 is typically 20 to 40% too narrow, by our tests, and can be under half the real one."]}, "run_times": {"this_property": ["r²SCAN+rVV10 single point with electric field gradients (20 atoms, 84 k-points): 13 s on 16 vCPUs (AMD EPYC).", "r²SCAN+rVV10 single point (20 atoms, 84 k-points): 17 s on 16 vCPUs (AMD EPYC).", "Together these used 8.0 vCPU-minutes."]}}